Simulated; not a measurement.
{"formula": "Y2Pt2Al", "space_group": "C2/c", "property": "electric field gradients and quadrupole couplings", "method": {"name": "r²SCAN", "program": "dft", "known_error": "These runs use's own PAW data, which differ from the ground state's."}, "notes": ["The gradients are for atoms at rest. Vzz is the tensor's principal value of largest size. A coupling is the size of eQVzz/h, for the isotope's tabulated quadrupole moment Q (Stone, IAEA, INDC(NDS)-0833, 2021).", "Spin–orbit coupling is left out, which can move the gradients at and beside Pt. In our tests it moved some heavy elements' by next to nothing, and Bi's in Bi₂Se₃ by over half.", "We haven't compared a gradient at Pt with measurement, so the known error doesn't cover it."], "caution": "Some of these results are doubtful; see the notes after them.", "structure": {"cell": {"a": 9.785, "b": 5.553, "c": 7.873, "beta": 103.82}, "sites": [["Y", "8f", 0.1505, 0.1425, 0.1507], ["Pt", "8f", 0.1298, 0.3661, 0.5021], ["Al", "4e", 0, 0.6427, 0.25]], "relaxed_in": "r²SCAN", "starting_structure": "a calculated one from the Alexandria database"}, "values": {"sites": {"Y": {"Vzz_1e21_V_per_m2": 5.38, "asymmetry": 0.71}, "Pt": {"Vzz_1e21_V_per_m2": 29.1, "asymmetry": 0.44, "Vzz_axis": "at 84° to its shortest bond (to Al)"}, "Al": {"Vzz_1e21_V_per_m2": -1.67, "asymmetry": 0.36, "isotope": "27Al", "quadrupole_coupling_size_MHz": 5.92, "highest_NQR_line_MHz": 1.73}}}, "ground_state": {"method": "r²SCAN", "program": "dft", "energy_above_hull_meV_per_atom": 55, "magnetic_order": "none"}, "notes_on_the_results": {"notes": ["By Löwdin's projections in the DFT code, Pt's d orbitals hold 9.00 electrons, and dxy + dx²−y² − (dxz + dyz)/2 − dz² is −0.07, with z along the axis of Vzz. These counts move charge from anions to cations, so they compare only between sites with like neighbours, and to about 0.03 electron. A positive imbalance makes Vzz more positive, but uneven p orbitals, which aren't counted, often outweigh it.", "The gradient at Pt is what is left of large parts that cancel.", "At Y and Al, a coarser mesh of k-points may change the gradient by up to a quarter, or by 0.04 × 10²¹ V/m² where it is small."]}, "run_times": {"this_property": ["r²SCAN single point with electric field gradients (10 atoms, 1,920 k-points): 87 s on 16 vCPUs (Intel Xeon).", "r²SCAN single point with electric field gradients on a coarser k-mesh as a check (10 atoms, 1,008 k-points): 2.2 min on 4 vCPUs (Intel Xeon).", "r²SCAN single point (10 atoms, 450 k-points): 16 s on 16 vCPUs (AMD EPYC).", "Together these used 36 vCPU-minutes."]}}